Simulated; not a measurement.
{"formula": "LaCo9Si4", "space_group": "I4/mcm", "property": "relaxed structure and formation energy", "method": {"name": "r²SCAN", "program": "dft", "known_error": "On magnetic metals in our tests, it missed measured formation enthalpies by 0.08 eV per atom and volumes by 2% on average. Its competing phases and elements may have used one too. Put on one zero, their energies agreed within 0.13 meV per atom in nine of ten, but about one magnetic run in fifty ended in another state."}, "notes": ["A learned potential took the relaxation's first steps, and DFT finished it. No distortion of lower symmetry was looked for, except any that an order of spins or orbitals brings, so the crystal may be unstable against one.", "The hull is built from a list of measured and predicted phases of these elements, in the same method. Most of those were relaxed by a learned potential and then loosely by DFT, which in a few left the potential's cell as it was.", "In our tests the cohesive energies of 22 transition metals missed by 0.4 eV per atom on average, and a compound carries its elements' errors in proportion.", "The states at the Fermi level are averaged over about 0.1 eV.", "A label such as Co1 counts that element's sites, in the structure's order.", "The formation energy is relative to double hcp La, ferromagnetic fcc Co (lower in r²SCAN than its usual form) and diamond Si.", "Our list of phases has no other structure of this formula, so none was compared.", "r²SCAN puts the magnetic metals Cr, Fe and Co too low in energy beside many of their compounds, so one that has been made can seem unstable, most of all where that element is among its competing phases. In our tests, the formation energies of CoSb, Co₂P, Zr₂Co, HfCo₂, FeGe, FeSi and Cr₃Si lay about 0.1 to 0.2 eV per atom above measured ones, but those of Pt's alloys with Cr or Fe (CrPt₃, FePt, FePt₃ and Fe₃Pt) lay about as far below.", "r²SCAN can give a metal moments that are too large, or that the real one lacks, and can choose the wrong order."], "values": {"formation_energy_eV_per_atom": -0.385, "energy_above_hull_meV_per_atom": 0, "cohesive_energy_eV_per_atom": 5.04, "band_gap_eV": 0.0, "states_at_fermi_level_per_eV_per_atom": 0.39, "unenhanced_sommerfeld_coefficient_mJ_per_K2_per_mol_of_atoms": 0.93, "density_g_per_cm3": 7.49, "volume_Å3_per_atom": 12.38, "magnetic_order": "ferromagnetic", "kind_of_order_is_decided_in_this_method": true, "net_moment_μB_per_formula_unit": 10.15, "dimensions_of_bonding": 3, "is_polar": false, "nearest_neighbours_Å": {"Co–Co": 2.28, "Co–Si": 2.32, "La–Co": 3.15}, "neighbours": {"La": "16 Co (8 at 3.15 and 8 at 3.32 Å) and 8 Si at 3.23 Å", "Co1": "4 Si at 2.32 Å and 8 Co (4 at 2.40 and 4 at 2.51 Å) [icosahedron]", "Co2": "6 Co at 2.28 to 2.57 Å, 4 Si (2 at 2.51 and 2 at 2.54 Å) and 2 La at 3.32 Å [1 more Co at 3.22 Å]", "Co3": "4 Si (1 at 2.32, 1 at 2.34 and 2 at 2.39 Å), 6 Co at 2.51 to 2.78 Å and 2 La at 3.15 Å [1 more Co at 3.14 Å]", "Si": "9 Co at 2.32 to 2.54 Å, 1 Si at 2.87 Å and 2 La at 3.23 Å"}, "lowest_mixture_of_other_formulas": [{"formula": "Co3Si", "space_group": "Fm-3m", "share_of_atoms": 0.571, "formation_energy_eV_per_atom": -0.24, "structure_is_by_analogy": true}, {"formula": "LaCo2Si2", "space_group": "I4/mmm", "share_of_atoms": 0.357, "formation_energy_eV_per_atom": -0.653, "structure_is_from": "the Materials Project"}, {"formula": "Co", "share_of_atoms": 0.071}], "energy_above_that_mixture_meV_per_atom": -15}, "measured": ["Measurements find no magnetic order, at 2 K, from magnetisation curves, on a polycrystal (Michor et al., arXiv:cond-mat/0309217, 2003).", "The measured Sommerfeld coefficient is about 200 mJ/K² per mole of formula units, from the heat capacity, on a polycrystal (Michor et al., arXiv:cond-mat/0309217, 2003).", "Measured: Sommerfeld coefficient 14.3 mJ/(K² mol of atoms) (roughly, from the heat capacity, on a polycrystal)."], "structure": {"cell": {"a": 7.725, "c": 11.616}, "sites": [["La", "4a", 0, 0, 0.25], ["Co", "4d", 0, 0.5, 0], ["Co", "16k", 0.0676, 0.1972, 0], ["Co", "16l", 0.1272, 0.6272, 0.3201], ["Si", "16l", 0.1674, 0.6674, 0.1236]], "relaxed_in": "r²SCAN", "before_relaxation": {"source": "a calculated one from the Materials Project", "space_group": "I4/mcm", "cell": {"a": 7.72, "c": 11.609}, "sites": [["La", "4a", 0, 0, 0.25], ["Co", "4d", 0, 0.5, 0], ["Co", "16k", 0.0676, 0.1971, 0], ["Co", "16l", 0.1273, 0.6273, 0.3201], ["Si", "16l", 0.1674, 0.6674, 0.1236]]}}, "notes_on_the_results": {"notes": ["The relaxed crystal is itself among the listed phases, one from the Materials Project, and the Materials Project or the COD lists a sample in its space group."]}, "run_times": {"relaxation_and_ground_state": ["r²SCAN single point, 2 runs (28 atoms): 28 s (5×5×5 k-mesh, light settings) and 34 s (3×3×3 k-mesh, spin-polarised) on 4 vCPUs (AMD EPYC).", "r²SCAN single point, 16 runs (spin-polarised): from 14 s (28 atoms, 5×5×5 k-mesh, light settings) to 4.4 min (112 atoms, 100 k-points) on 16 vCPUs (AMD EPYC), summing to 15 min.", "r²SCAN relaxation, 4 runs: from 20 s (28 atoms, 5×5×5 k-mesh, 6 steps) to 3.2 min (112 atoms, 32 k-points, spin-polarised, 6 steps) on 16 vCPUs (AMD EPYC), summing to 5.4 min.", "r²SCAN single point, 9 runs (spin-polarised, light settings): from 2.2 min to 32 min (both of those: 56 atoms, 64 k-points) on 16 vCPUs (AMD EPYC), summing to 2.1 h.", "r²SCAN single point (112 atoms, 32 k-points, spin-polarised, light settings): 51 min on 32 vCPUs (Intel Xeon).", "r²SCAN single point, with its SCF unconverged, 5 runs (spin-polarised, light settings): from 4.6 min (56 atoms, 64 k-points) to 22 min (112 atoms, 32 k-points) on 16 vCPUs (AMD EPYC), summing to 43 min.", "r²SCAN relaxation, with its SCF unconverged (28 atoms, 5×5×5 k-mesh, spin-polarised): 3.1 min on 16 vCPUs (AMD EPYC).", "r²SCAN relaxation (28 atoms, 5×5×5 k-mesh, spin-polarised, 2 steps): 12 min on 32 vCPUs (AMD EPYC).", "r²SCAN single point with band energies, 3 runs (28 atoms, 245 k-points, spin-polarised): from 31 s (bands at 6 k-points) to 57 s (bands at 70 k-points) on 16 vCPUs (AMD EPYC), summing to 2.2 min.", "Together these used 84 vCPU-hours."]}}